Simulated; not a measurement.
{"formula": "LaCu2P2", "space_group": "I4/mmm", "property": "relaxed structure and formation energy", "method": {"name": "r²SCAN", "program": "dft", "known_error": "On compounds other than oxides and halides in our tests, it missed measured formation enthalpies by 0.06 eV per atom and volumes by 1.6% on average. Its competing phases and elements may have used any of our builds. Put on one zero, their energies agreed within 0.13 meV per atom in nine of ten, but about one magnetic run in fifty ended in another state."}, "notes": ["A learned potential took the relaxation's first steps, and DFT finished it. No distortion of lower symmetry was looked for, except any that an order of spins or orbitals brings, so the crystal may be unstable against one.", "The hull is built from a list of measured and predicted phases of these elements, in the same method. Most of those were relaxed by a learned potential and then loosely by DFT, which in a few left the potential's cell as it was.", "In our tests the cohesive energies of 22 transition metals missed by 0.4 eV per atom on average, and a compound carries its elements' errors in proportion.", "The states at the Fermi level are averaged over about 0.1 eV.", "The formation energy is relative to double hcp La, fcc Cu and black P (measured enthalpies usually start from red P or else from white P, which lies higher).", "Our list of phases has no other structure of this formula, so none was compared."], "values": {"formation_energy_eV_per_atom": -0.835, "energy_above_hull_meV_per_atom": 0, "cohesive_energy_eV_per_atom": 4.53, "band_gap_eV": 0.0, "states_at_fermi_level_per_eV_per_atom": 0.3, "unenhanced_sommerfeld_coefficient_mJ_per_K2_per_mol_of_atoms": 0.71, "density_g_per_cm3": 6.38, "volume_Å3_per_atom": 17.07, "magnetic_order": "none", "dimensions_of_bonding": 3, "is_polar": false, "nearest_neighbours_Å": {"Cu–P": 2.35, "La–P": 3.13}, "neighbours": {"La": "8 P at 3.13 Å, 8 Cu at 3.42 Å and 4 La at 3.90 Å [distorted LaP₈ cube]", "Cu": "4 P at 2.35 Å, 4 Cu at 2.75 Å and 4 La at 3.42 Å [CuP₄ tetrahedron]", "P": "4 Cu at 2.35 Å and 4 La at 3.13 Å"}, "lowest_mixture_of_other_formulas": [{"formula": "La5Cu19P12", "space_group": "Cm", "share_of_atoms": 0.6, "formation_energy_eV_per_atom": -0.617, "structure_is_by_analogy": true}, {"formula": "LaCuP2", "space_group": "Pnma", "share_of_atoms": 0.333, "formation_energy_eV_per_atom": -1.028, "structure_is_by_analogy": true}, {"formula": "LaP", "space_group": "Fm-3m", "share_of_atoms": 0.067, "formation_energy_eV_per_atom": -1.823, "structure_is_from": "the Materials Project"}], "energy_above_that_mixture_meV_per_atom": -1}, "structure": {"cell": {"a": 3.896, "c": 11.247}, "sites": [["La", "2a", 0, 0, 0], ["Cu", "4d", 0, 0.5, 0.25], ["P", "4e", 0, 0, 0.3671]], "relaxed_in": "r²SCAN", "before_relaxation": {"source": "a calculated one from the Alexandria database", "space_group": "I4/mmm", "cell": {"a": 3.916, "c": 11.134}, "sites": [["La", "2a", 0, 0, 0], ["Cu", "4d", 0, 0.5, 0.25], ["P", "4e", 0, 0, 0.3706]]}}, "notes_on_the_results": {"notes": ["Through its 8 P, La shares faces with 4 La, edges with 4 La and 8 Cu, and corners with 16 Cu. Through its 4 P, Cu shares edges with 4 La and 4 Cu, and corners with 8 La and 4 Cu (Cu–P–Cu 112°).", "The relaxed crystal is itself among the listed phases, one from Alexandria.", "No lower state came from starting with parallel spins."]}, "run_times": {"relaxation_and_ground_state": ["The learned potential PET-MAD, first guess at the structure, which DFT may not use (5 atoms): 15 s on 4 vCPUs (AMD EPYC).", "r²SCAN single point, 5 runs (5 atoms): from 6 s (400 k-points, light settings) to 10 s (972 k-points) on 4 vCPUs (AMD EPYC), summing to 41 s.", "r²SCAN relaxation, 2 runs (5 atoms): 9 s (972 k-points, 5 steps) and 14 s (512 k-points, 6 steps) on 4 vCPUs (AMD EPYC).", "r²SCAN single point with band energies (5 atoms, 512 k-points, bands at 210 k-points): 14 s on 4 vCPUs (AMD EPYC).", "Together these used 6.2 vCPU-minutes."]}}